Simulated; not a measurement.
{"formula": "SrRhSi2", "space_group": "R-3m", "property": "Bader charges", "method": {"name": "r²SCAN, with Bader's analysis of the density", "program": "our DFT code", "known_error": "In our tests on over 100 crystals, our DFT code's and VASP's mean charges of an element differed by 0.01 e in the median, and by about 0.3 e at most, in perchlorates, where our DFT code's match a calculation with all the electrons."}, "notes": ["A Bader charge is not an oxidation state: in a salt it's usually smaller, and in an alloy it also counts how the atoms share the space.", "Our own script averages the atoms' charges, and gives any maximum of the density on a bond between two like atoms of a non-metal or metalloid to those atoms.", "Electrons between the atoms, as in an electride, count as an atom's unless the density has a maximum there."], "values": {"mean_charges_e": {"Sr": 1.35, "Rh": -1.36, "Si": 0.0}, "mean_basin_volumes_Å3": {"Sr": 19.3, "Rh": 23.1, "Si": 19.0}}, "structure": {"cell": {"a": 4.075, "c": 16.776}, "sites": [["Sr", "3a", 0, 0, 0], ["Rh", "3b", 0, 0, 0.5], ["Si", "6c", 0, 0, 0.2045]], "relaxed_in": "r²SCAN", "starting_structure": "a calculated one from the Alexandria database"}, "ground_state": {"method": "r²SCAN", "program": "our DFT code", "energy_above_hull_meV_per_atom": 75, "magnetic_order": "none"}, "notes_on_the_results": {"notes": ["The remaining notes are on the crystal's structure and ground state.", "Another structure of this formula, one from Alexandria in space group P2_1/m, lies 57 meV per atom below the crystal."]}, "run_times": {"this_property": ["Our DFT code, r²SCAN single point with Bader charges (4 atoms, 2,560 k-points): 22 s on 4 vCPUs (Intel Xeon)."]}}